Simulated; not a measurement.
{"film": "amorphous In₂O₃", "defect": "one H in an oxygen vacancy", "series": "Single H atoms in oxygen vacancies in amorphous In₂O₃, from site to site", "method": "Plane-wave PAW DFT in our DFT code, at the one k-point (¼, ¼, ¼) and at the film's own fixed lattice. r²SCAN found the structures, with the middle of a smooth cutoff at 330 eV in the searches and then at 540 eV. HSE06, DD-PBE0 and HISS are single points at those structures, at 510 eV. DD-PBE0 has 1/ε∞ = 0.243 of exact exchange, by the film's calculated ε∞, and HISS is a double range-separated hybrid. An even number of electrons was relaxed without spin, and then tested for a lower magnetic state in r²SCAN, but in the hybrids only at saddles with a narrow gap. \"HSE06, relaxed\" is no single point, but has each structure converged again in HSE06. At each charge DFT relaxed starting structures about the site, and for a full shell that stayed there a learned potential proposed more. The lowest form at the site was taken, which needn't be the lowest in the cell. Where hops were searched, it then settled, step by step, into any lower minimum that it reaches with its electrons kept, either over less than 0.2 eV or, if that minimum is no hop away, by a way no higher than its lowest hop. Values are for the settled form unless they say otherwise. Only forms with the H on metal were searched, and a hydroxyl beside trapped electrons may lie lower. Further electrons count as the defect's if a metal within 4.2 Å of the H has a good share of them, so their trap may be a new bond beside it. Some starts at −1 moved metals or an O by 1 to 3 Å to make room for one, and how fast such a form arises is unknown. The learned potential followed up only the first round of those starts, and only where that gave a new or lower form. A formation energy has the Fermi level at the conduction edge, counts O from ½O₂ and H from ½H₂ at rest, and has Kumagai and Oba's correction for a charge's images. A level (q/q′) is the Fermi level at which those charges tie. Levels are counted from the same method's conduction edge in the perfect cell, with its atoms at rest, so a negative one is in the gap and a positive one in the band. That edge is at Γ, from a 2×2×2 mesh. Electrons that spread over more than a quarter of the atoms are the band's, and give no value. Atoms' shares and charges, lengths and harmonic wavenumbers are r²SCAN's. A free energy adds the ideal gas and three modes for each atom that comes or goes, and no other change in the film's vibrations or edges. To see whether the glass itself had relaxed, each full shell's form was undone, with any missing O put back in the best of up to 25 holes. A form one hop away wasn't, and may include such a gain. It's the end of one of the lowest few hops, and others may end lower. In, Ga and Zn count as bonded to O within 2.65, 2.35 and 2.5 Å, and to H within 2.45, 2.2 and 2.25. A bond to O is broken or made if it passes that by 0.15 Å on both sides. Coordinates are in Å from the O, the vacant site, the H or the middle of two H.", "film's_making": "The film is modelled by 7 cubic, periodic and stoichiometric cells of 180 atoms, with no surface and no hydrogen of their own. A learned potential cooled each from a melt, at 30 K/ps from 1,900 to 700 K, at no pressure. Most compositions were cooled more slowly, but those like this one then tend to crystallise. 5 more of this film's cells were dropped for beginning to crystallise. r²SCAN relaxed the cells to zero pressure, though a cube keeps a shear stress of about 1 GPa, and aged them: it put a vacancy (neutral, and +2) or a proton at each O, or a hydride beside each metal atom, relaxed, undid that and relaxed again, and kept any form that was over 0.04 eV lower with no O–O or metal–metal bond. A wider search can still find lower ones. A sputtered or ALD film isn't made so, and its structure may differ.", "known_errors": "At 34 sites r²SCAN's search was repeated with twice the effort and another seed. Of their 60 forms, 49 kept their energy within 0.05 eV. Seven came out lower, by up to 0.4 eV (about 30% of r²SCAN's gap), and four higher, by up to 0.75. Forms in five compositions were relaxed again in cells eight times as large, in r²SCAN at the lower cutoff and with no new search. Some bare vacancies then gave their electrons to the band, and fell by 0.4 to 1.5 eV (30% of r²SCAN's gap or more), so the small cell can hold forms that a film wouldn't. They were all three neutral ones whose filled level lay within 0.3 eV of the conduction edge, three of 13 from there to 0.7, and seven of nine at +1 within 0.6, but none of 13 deeper forms. With electrons kept at the defect, 39 levels moved by 0.05 eV (root mean square; 4% of that gap), and 81 formation energies by 0.06, but 20 others, in which more than five atoms move over 0.5 Å, by 0.18 (15%). At the same structures, 16 r²SCAN levels differed in VASP by 0.04 eV, and 40 formation energies by 0.07 (root mean squares; 3 and 5% of the gap). From each method's conduction edge, 29 levels lay on average 0.57 eV higher in r²SCAN than in the RPA with G₀W₀'s edge, and 0.40 higher in HSE06 (19 and 14% of G₀W₀'s gap). DD-PBE0's and HISS's differed from the RPA's by 2 and 5% of it (root mean squares), though their gaps are 17% wider. Those tests were made before starts that rearrange the film were added at −1. With about twice the starts, that form's energy then stayed within 0.05 eV at 11 of 16 sites, fell at two, by up to 0.7 eV (about half of r²SCAN's gap), and rose at three, by up to 0.5. In cells eight times as large, 20 forms with two electrons trapped beside one H were relaxed again too. Five of the nine whose filled level lay over r²SCAN's conduction edge or within 0.3 eV of it gave them to the band, but none of 11 deeper ones. With their electrons kept, their levels moved by 0.05 eV (root mean square; 3% of r²SCAN's gap). ", "lab_check": "We found no measured thermodynamic level or formation energy of this defect in an amorphous film, so those and their trends with composition are unchecked. In crystalline ZnO, r²SCAN makes H on an O site a shallow donor, as is observed. Five of hydrogen's harmonic wavenumbers in crystalline ZnO and In₂O₃ were 5.3% from measured ones in r²SCAN (root mean square, with the stretches' anharmonicity taken out), which just misses our bar of 5%. This defect's two were 8% low and 5% high. HSE06's gap of amorphous InGaZnO₄ is 21% under measured ones, and DD-PBE0's and HISS's are 8 to 9% over.", "cell": {"atoms": "In72 O108", "side_Å": 13.59, "film's_density_g/cm³": 6.77}, "site": "cell 7, site 129 (In4), an O that was chosen at random, apart from its cell's others", "that_O_in_the_perfect_film": {"its_metals_(and_how_many_O_each_has)": "In at 2.09 Å (6 O), In at 2.14 Å (6 O), In at 2.21 Å (5 O), In at 2.27 Å (6 O)", "Bader_charge_e": -1.3, "electron's_potential_energy_over_the_mean_at_O_eV": 0.04, "atoms_within_3.5_Å_xyz": "O 0.00 0.00 0.00; In -1.48 -0.44 1.40; In -0.89 -0.57 -1.86; In 1.23 -1.83 0.15; In 1.64 1.34 -0.83; O 0.66 0.59 -2.54; O 0.18 -1.89 1.96; O -2.49 -1.32 -0.56; O 2.78 -0.55 -0.51; O 0.27 -2.46 -1.62; O -1.15 1.50 2.35; O 2.27 1.61 1.21; O 0.43 3.14 -0.69; O -2.34 1.15 -2.00; In 0.91 2.10 2.65"}, "cell's_gap_eV": {"r²SCAN": 1.05, "HSE06": 2.04, "DD-PBE0": 2.67, "HISS": 3.0, "HSE06, relaxed": 2.14}, "calculated_static_permittivity_in_the_correction": 15.9, "charges": [{"charge": "+1", "starting_structures": "28", "hydrogen_is": "H on metal", "hydrogen": [{"nearest_O_Å": 2.653, "its_metals": "In at 1.91 Å (5 O), In at 2.08 Å (5 O)", "Bader_charge_e": -0.5}], "from_the_chosen_site_Å": 0.34, "film's_change": {"furthest_move": "In by 0.29 Å", "bonds_made": "1 In–O"}, "atoms_within_3.5_Å_xyz": "H 0.00 0.00 0.00; In -1.21 -0.55 1.37; In -0.67 -0.66 -1.85; In 2.03 1.25 -0.88; O 0.91 0.48 -2.45; O -2.23 -1.41 -0.54; O 0.47 -1.92 1.88; In 1.56 -2.26 0.15; O -0.83 1.36 2.33; O 0.40 -2.48 -1.55; O 2.43 1.32 1.19; O -2.06 1.06 -1.98; O 2.94 -0.79 -0.48; O 0.78 3.03 -0.71; In -1.19 2.88 -1.28; O -3.16 0.42 1.24", "H's_wavenumbers_cm⁻¹": [1271, 957, 607], "formation_energy_eV": {"r²SCAN": 2.65, "HSE06": 2.57, "DD-PBE0": 2.85, "HISS": 3.19, "HSE06, relaxed": 2.61}, "of_which_the_images'_correction_in_r²SCAN_eV": 0.08, "to_add_for_a_free_energy_eV": {"for its O, against 0.2 bar of O₂": {"100 °C": -0.39, "250 °C": -0.54}, "for its H, against 0.05 bar of H₂": {"100 °C": 0.29, "250 °C": 0.41}, "note": "Those two gases can't be in equilibrium together. In H₂, water sets a far lower potential for O, which wasn't calculated."}}, {"charge": "0", "starting_structures": "1, of which 1 gave electrons to the conduction band", "no_form": "r²SCAN found none here, and the hybrids weren't tried."}, {"charge": "−1", "starting_structures": "53, of which 53 gave electrons to the conduction band", "no_form": "r²SCAN found none here, and the hybrids weren't tried."}], "level_(+1/−1)_from_the_conduction_edge_eV": "None was found: in r²SCAN no starting structure held further electrons at the defect while that stayed at its site, so there it's a shallow donor.", "formation_energy_of_this_site's_vacancy_with_no_H,_before_any_settling_elsewhere,_by_charge_eV": {"+2": {"r²SCAN": 2.61, "HSE06": 2.62, "DD-PBE0": 3.19, "HISS": 3.71, "HSE06, relaxed": 2.69}, "0": {"r²SCAN": 3.47, "HSE06": 3.22, "DD-PBE0": 3.23, "HISS": 3.68, "HSE06, relaxed": 3.22}}, "energy_of_filling_it_from_H₂,_for_each_H,_with_electrons_at_the_conduction_edge_eV": {"from charge 0 to +1": {"r²SCAN": -0.82, "HSE06": -0.65, "DD-PBE0": -0.38, "HISS": -0.49, "HSE06, relaxed": -0.61}, "from charge +2 to +1": {"r²SCAN": 0.04, "HSE06": -0.05, "DD-PBE0": -0.34, "HISS": -0.52, "HSE06, relaxed": -0.08}}, "note_on_the_runs": "A run of rough relaxations has up to four, with the time of all and the steps of the longest.", "run_times": ["rough r²SCAN relaxations of a search, in our DFT code, 14 runs (180 atoms): 52 to 415 s each on 8 vCPUs (AMD EPYC).", "relaxations with a learned potential, and not DFT (180 atoms): 6 s on one shared H100.", "rough r²SCAN relaxations of a search, in our DFT code, 12 runs (180 atoms): 263 to 2,296 s each on 4 vCPUs (AMD EPYC, Intel Xeon).", "r²SCAN relaxation and single point, in our DFT code (180 atoms): 386 s on 8 vCPUs (AMD EPYC).", "single points in HSE06, DD-PBE0, HISS, with the search for lower states, in our DFT code, 2 runs (180 atoms): 46 to 67 s each on one H200.", "HSE06 relaxation and single point, in our DFT code (180 atoms): 24 s on one H200.", "r²SCAN force constants by finite differences, in our DFT code, 2 runs (180 atoms): 275 to 282 s each on 8 vCPUs (AMD EPYC).", "the molecule O₂ in each method, in our DFT code (2 atoms): 53 s on one H200.", "the molecule H₂ in each method, in our DFT code (2 atoms): 69 s on one H200.", "r²SCAN relaxation and single point, in our DFT code (180 atoms): 17 s on one H200.", "HSE06 relaxation and single point, in our DFT code (180 atoms): 21 s on one H100.", "single points in r²SCAN, HSE06, DD-PBE0, HISS, with the search for lower states, in our DFT code (180 atoms): 144 s on one H200.", "single points in HSE06, with the search for lower states, in our DFT code (180 atoms): 45 s on one H200."]}